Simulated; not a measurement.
{"material": "amorphous Hf₆₀Al₁₆Zr₁₆Ba₈ oxide", "nominal_atomic_percent": {"Al": 5.63, "Ba": 2.82, "Hf": 21.13, "O": 64.79, "Zr": 5.63}, "how_its_cells_were_made": "The learned potential PET-MAD-S 1.6 cooled 6 melts of about 100 atoms (starting temperature 4200 to 4500 K) at 92 to 99 K/ps, with its pressure corrected to DFT's, to 45% of their starting temperature, and then to 300 K in a few ps. VASP, in r²SCAN+rVV10 without spin, then relaxed each glass's atoms and volume at 0 K. Springs kept the hot anions from pairing. So fast a quench leaves more disorder than a real glass has, and the composition may really crystallise or unmix.", "cell": "Number 4 of 6. One cell's values scatter about the glass's.", "atoms_in_the_cell": {"Al": 4, "Ba": 3, "Hf": 21, "O": 63, "Zr": 6}, "structure": {"method": "A learned potential's quench, last relaxed in r²SCAN+rVV10 by our DFT code.", "cubic_cell_side_angstrom": 10.762, "positions_angstrom": {"Al": [[7.34, 0.93, 6.74], [1.95, 3.72, 1.53], [6.6, 3.56, 4.61], [4.65, 5.57, 6.38]], "Ba": [[5.25, 1.48, 1.24], [7.62, 3.55, 8.82], [0.01, 2.01, 6.95]], "Hf": [[9.35, 9.4, 1.85], [6.2, 8.85, 2.67], [8.49, 1.17, 3.94], [2.86, 9.49, 1.42], [7.66, 6.24, 5.85], [9.91, 5.94, 0.82], [6.62, 7.12, 10.67], [5.72, 8.73, 6.16], [9.53, 6.89, 8.39], [3.29, 3.38, 4.05], [10.01, 1.49, 0.22], [2.25, 1.64, 9.73], [10.34, 4.37, 4.1], [8.06, 9.97, 9.08], [4.3, 4.27, 9.7], [1.01, 4.58, 9.41], [0.96, 8.02, 3.33], [0.69, 9.12, 9.81], [3.36, 7.36, 8.87], [7.41, 4.04, 1.65], [3.88, 2.44, 6.97]], "O": [[1.9, 10.21, 3.13], [6.03, 4.78, 3.01], [0.64, 6.13, 4.01], [9.9, 7.09, 6.29], [2.84, 3.29, 0.05], [10.26, 7.58, 10.25], [8.34, 2.57, 0.45], [7.22, 2.54, 3.1], [2.23, 3.2, 8.24], [2.41, 2.37, 5.53], [8.59, 0.07, 5.67], [1.42, 8.2, 5.32], [3.33, 4.67, 2.26], [7.71, 7.94, 9.22], [0.65, 0.35, 9.6], [3.33, 0.15, 10.65], [5.88, 3.95, 0.17], [3.09, 1.93, 2.7], [7.72, 8.3, 5.56], [0.69, 6.11, 8.09], [10.09, 9.28, 3.84], [5.74, 6.93, 6.81], [0.88, 4.93, 0.71], [9.76, 9.09, 8.1], [0.64, 10.53, 6.06], [1.04, 1.96, 1.13], [2.56, 8.34, 10.47], [5.51, 7.72, 4.16], [10.23, 2.18, 4.3], [9.86, 0.72, 2.25], [5.11, 6.38, 9.57], [2.8, 7.68, 2.52], [9.77, 5.17, 9.64], [8.37, 1.09, 8.24], [10.09, 7.46, 2.13], [6.18, 4.9, 5.68], [9.33, 4.55, 2.21], [5.64, 1.41, 7.23], [7.62, 10.3, 3.0], [0.4, 4.43, 5.94], [2.76, 5.59, 9.67], [6.71, 10.04, 7.42], [4.63, 4.26, 7.65], [8.46, 4.79, 4.69], [2.95, 0.65, 7.79], [5.36, 7.29, 1.52], [3.65, 5.36, 4.83], [0.13, 2.75, 9.62], [1.24, 3.53, 3.18], [9.2, 10.34, 10.72], [4.41, 2.13, 9.27], [7.64, 8.41, 1.26], [7.83, 5.73, 0.49], [4.41, 8.98, 8.04], [8.11, 5.7, 7.66], [7.56, 2.28, 5.56], [4.72, 9.93, 2.1], [6.33, 10.49, 10.07], [4.92, 2.81, 5.02], [3.14, 6.49, 7.02], [1.76, 8.62, 8.1], [0.7, 9.4, 1.14], [4.14, 9.78, 5.53]], "Zr": [[1.23, 6.25, 6.12], [4.39, 6.19, 2.99], [9.81, 9.17, 5.85], [2.41, 9.73, 6.53], [4.95, 0.08, 8.7], [1.08, 1.29, 3.11]]}}, "density": {"method": "The volume that VASP's r²SCAN+rVV10 gave after the learned potential's quench.", "known_error": "It was 4% from the measured density (root mean square) in 45 oxide glasses and dense films.", "g_per_cm3": 7.76}, "thermal_conductivity": {"method": "Calculated by the harmonic theory of Allen and Feldman, in r²SCAN+rVV10 without spin, by our plane-wave PAW DFT code. That relaxed the cell's atoms again at its volume, to 0.003 eV/Å, and found its force constants by perturbation theory, at 500 eV and Γ. They were interpolated to 4×4×4 wavevectors, with the long-ranged forces of the Born charges. A mode's diffusivity sums its couplings to the others by the heat flux, and we gave that sum's delta function a Gaussian's standard deviation of 1.2 meV, which is four spacings of the lower half of the modes. The modes have Bose–Einstein statistics, and the structure is frozen at every temperature. Anharmonicity, the long free paths of sound waves, any electrons' heat and a film's interfaces are left out.", "known_error": "It usually reads low, and it failed its check on films. For about 55 bulk oxide glasses at room temperature, it gave a median 0.8 of the measured value, and 0.65 to 1.1 for eight in ten. About a quarter of those were measured as diffusivities, which we multiplied by our own heat capacities. For 19 oxide and nitride films the median was 0.8 too, but that range was 0.5 to 1.6, and it predicted the changes between one laboratory's films no better than assuming none. In–Zn and In–Ga–Zn oxides read 0.45 to 0.75, and no oxide of Hf or Zr could be checked. Other temperatures are nearly unchecked, and the cold values can be much lower still, as Si₃N₄'s was at 100 K.", "at_300_k_w_per_m_k": 0.826, "along_x_y_and_z_at_300_k_w_per_m_k": [0.838, 0.88, 0.759], "by_temperature_w_per_m_k": {"100 K": 0.402, "150 K": 0.558, "200 K": 0.677, "250 K": 0.763, "300 K": 0.826, "400 K": 0.904, "500 K": 0.948, "600 K": 0.974}}, "dielectric_response": {"method": "Perturbation theory in r²SCAN+rVV10 by our DFT code, on a shifted 2×2×2 mesh, with the ions' part from the harmonic modes at Γ. One soft mode can dominate that part in a cell.", "known_error": "These weren't themselves checked against measurements. In 356 oxide cells both constants were a median 2% above those of a method in VASP, whose static constant erred by about 25% against measured oxides. That one was 1.6 to 1.8 times too high for five of nine films with much La or Zr, and only 0.4 to 0.6 of the four highest measured constants, those of Nb₂O₅, SrTa₂O₆, LaLuO₃ and a bismuth borate.", "electronic_dielectric_constant": 4.16, "static_dielectric_constant": 19.2, "mean_born_charges_e": {"Al": 3.16, "Ba": 2.87, "Hf": 4.88, "O": -2.44, "Zr": 5.03}}, "run_times": ["r²SCAN+rVV10 relaxation, perturbation theory with a field and Allen–Feldman sums in our DFT code (97 atoms): 729 s on 16 vCPUs (AMD EPYC)."]}